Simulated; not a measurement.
{"formula": "Mn3Ru3ZnP4", "space_group": "P-6m2", "property": "plasma frequency and Fermi velocity", "method": {"name": "r²SCAN", "program": "The DFT code and BoltzTraP2 26.3.1", "known_error": "In our tests on 28 metals, its plasma frequencies missed the measured ones by 13% in the median and were mostly too high, most of all in the magnets Fe and FeSn, at 1.7 and 2.6 times the measured."}, "notes": ["BoltzTraP2 interpolated the bands from 1050 irreducible k-points. The sums over the Fermi surface are at 300 K, without spin–orbit coupling. The plasma frequency is Drude's, unscreened. All electrons are taken to have one mean free path λ, which isn't calculated. Correlations that make electrons heavier are left out.", "These are the figures of the magnetic order that is given, and can change much with that order.", "The remaining notes are on the crystal's structure and ground state.", "r²SCAN can give a metal moments that are too large, or that the real one lacks, and can choose the wrong order."], "values": {"plasma_frequency_eV": 2.02, "rms_fermi_velocity_1e5_m_per_s": 1.92, "resistivity_times_mean_free_path_1e-16_ohm_m2": 28.2, "lowest_plasma_frequency_eV": 1.82, "highest_plasma_frequency_eV": 2.12, "resistivity_times_mean_free_path_along_best_axis_1e-16_ohm_m2": 26.6, "resistivity_times_mean_free_path_along_worst_axis_1e-16_ohm_m2": 32.2}, "structure": {"cell": {"a": 7.172, "c": 3.29}, "sites": [["Mn", "3j", 0.5433, 0.4567, 0], ["Ru", "3k", 0.1959, 0.8041, 0.5], ["Zn", "1a", 0, 0, 0], ["P", "1c", "1/3", "2/3", 0], ["P", "3k", 0.8244, 0.1756, 0.5]], "relaxed_in": "r²SCAN", "starting_structure": "a calculated one from the Open Quantum Materials Database"}, "ground_state": {"method": "r²SCAN", "program": "dft", "energy_above_hull_meV_per_atom": 67, "magnetic_order": "antiferromagnetic"}, "notes_on_the_results": {"notes": ["The plasma frequency is 2.12 eV in the ab plane and 1.82 along c, with a root mean square of 2.02. On their own k-mesh, these sums have 0.57 states per eV and atom at the Fermi level.", "The resistivity times λ is 26.6 × 10⁻¹⁶ Ω m² in the ab plane and 32.2 along c, with a harmonic mean of 28.2."]}, "run_times": {"this_property": ["r²SCAN single point with band energies, 11 runs (22 atoms, 392 k-points, spin-polarised): from 43 s (bands at 32 k-points) to 3.4 min (bands at 320 k-points) on 16 vCPUs (AMD EPYC), summing to 26 min.", "BoltzTraP2, band interpolation and Boltzmann transport, 5 runs (22 atoms): from 5 s (16 bands, 32 irreducible k-points) to 26 s (18 bands, 1,050 irreducible k-points) on 4 vCPUs (AMD EPYC), summing to 52 s.", "Together these used 7.0 vCPU-hours."]}}